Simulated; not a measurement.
{"formula": "Sr4CeTh3P8", "space_group": "R-3m", "property": "electric field gradients and quadrupole couplings", "method": {"name": "r²SCAN+rVV10", "program": "dft", "known_error": "In our tests on 74 crystals, 83 quadrupole couplings of various elements lay typically 10% from the measured ones, and within 25% four times in five, though small ones can be far off."}, "notes": ["The gradients are for atoms at rest. Vzz is the tensor's principal value of largest size. A coupling is the size of eQVzz/h, for the isotope's tabulated quadrupole moment Q (Stone, IAEA, INDC(NDS)-0833, 2021). A site's number counts its element's sites in the structure's order.", "Spin–orbit coupling is left out, which can move the gradients at and beside Ce and Th. In our tests it moved some heavy elements' by next to nothing, and Bi's in Bi₂Se₃ by over half.", "We haven't compared a gradient at Th with measurement, so the known error doesn't cover it.", "The remaining notes are on the crystal's structure and ground state.", "r²SCAN leaves the 4f electron of trivalent Ce at the Fermi level, which can make an insulator a metal. A partly filled 4f shell has several states in r²SCAN, and a calculation can end in one that is up to 0.1 eV per atom above the lowest."], "caution": "The crystal's structure or ground state is in some doubt; see the notes after the results.", "structure": {"cell": {"a": 8.484, "c": 20.965}, "sites": [["Sr", "3a", 0, 0, 0], ["Sr", "9e", 0.5, 0, 0], ["Ce", "3b", 0, 0, 0.5], ["Th", "9d", 0.5, 0, 0.5], ["P", "6c", 0, 0, 0.242], ["P", "18h", 0.165, 0.835, 0.5743]], "relaxed_in": "r²SCAN+rVV10", "starting_structure": "a calculated one from the Alexandria database"}, "values": {"sites": {"Sr1": {"Vzz_1e21_V_per_m2": -1.91, "asymmetry": 0.0, "Vzz_axis": "along c", "isotope": "87Sr", "quadrupole_coupling_size_MHz": 14.1, "highest_NQR_line_MHz": 2.35}, "Sr2": {"Vzz_1e21_V_per_m2": -1.98, "asymmetry": 0.18, "Vzz_axis": "along c", "isotope": "87Sr", "quadrupole_coupling_size_MHz": 14.6, "highest_NQR_line_MHz": 2.42}, "Ce": {"Vzz_1e21_V_per_m2": null}, "Th": {"Vzz_1e21_V_per_m2": 9.41, "asymmetry": 0.05, "isotope": "229Th", "quadrupole_coupling_size_MHz": 708, "highest_NQR_line_MHz": 212}, "P1": {"Vzz_1e21_V_per_m2": 0.63, "asymmetry": 0.0}, "P2": {"Vzz_1e21_V_per_m2": 1.03, "asymmetry": 0.35}}}, "ground_state": {"method": "r²SCAN+rVV10", "program": "dft", "energy_above_hull_meV_per_atom": 1, "magnetic_order": "none"}, "notes_on_the_results": {"notes": ["In 10²¹ V/m², Vzz comes out as +4.71 (asymmetry 0.00) at Ce. That isn't given as a value, since the f shell may be partly filled, and this calculation can't be relied on for which of its orbitals are filled.", "The remaining notes are on the crystal's structure and ground state.", "At its size, the gap in r²SCAN+rVV10 is typically 20 to 40% too narrow, by our tests, and can be under half the real one.", "Its Ce comes out tetravalent, with no moment, which is doubtful in a compound without N, O, F or Cl: in our tests Ce was trivalent in all 30 such compounds that had a gap and a measured structure, though most of their formulas ask for that. So the real crystal, if it exists, may have moments on Ce, and then a narrower gap or none, whatever the method's usual error."]}, "run_times": {"this_property": ["r²SCAN+rVV10 single point with electric field gradients (16 atoms, 108 k-points): 59 s on 4 vCPUs (Intel Xeon)."]}}